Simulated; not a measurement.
{"formula": "RbTi2(PO4)3", "space_group": "R-3c", "property": "relaxed structure and ground state", "method": {"name": "revPBE", "program": "dft", "in_general": "The crystal is relaxed with density functional theory in a plane-wave PAW code, using revPBE, a GGA functional, with spin. DFT starts from a learned potential's guess (PET-MAD or PET-OMat) where that lies near the starting structure, and from the starting structure too where the guess goes far. A few collinear magnetic orders are tried wherever a moment survives, and the relaxation keeps the starting symmetry unless such an order lowers it. All this is at 0 K, for perfectly ordered crystals, without zero-point energy, spin–orbit coupling, a Hubbard U or long-range dispersion forces."}, "values": {"volume_Å3_per_atom": 13.87, "density_g_per_cm3": 3.1, "formation_energy_eV_per_atom": -2.404, "band_gap_eV": 2.6, "least_direct_gap_eV": 2.63, "magnetic_order": "none"}, "structure": {"cell": {"a": 8.5, "c": 23.939}, "sites": [["Rb", "6b", 0, 0, 0], ["Ti", "12c", 0, 0, 0.1513], ["P", "18e", 0.2803, 0, 0.25], ["O", "36f", 0.0311, 0.2011, 0.8986], ["O", "36f", 0.0612, 0.2103, 0.1991]], "relaxed_in": "revPBE", "starting_structure": "a measured one from the Crystallography Open Database", "before_relaxation": {"space_group": "R-3c", "cell": {"a": 8.29, "c": 23.53}, "sites": [["Rb", "6b", 0, 0, 0], ["Ti", "12c", 0, 0, 0.1514], ["P", "18e", 0.2804, 0, 0.25], ["O", "36f", 0.0304, 0.2008, 0.8982], ["O", "36f", 0.0657, 0.2126, 0.1993]]}}, "measured": ["Measured at 295 K: a = 8.290 Å and c = 23.530 Å (Duhlev, Acta Crystallographica C, 1994; COD 2010095). The relaxed volume is 7.0% larger. In the measured cell, the relaxed fractional coordinates put every atom within 0.04 Å of its measured place."], "notes_on_the_results": {"notes": ["Relaxed RbTi₂(PO₄)₃: space group R-3c, 36 atoms in the primitive cell, 13.87 Å³ per atom, 3.10 g/cm³", "Neighbours: Rb has 12 O (6 at 2.90 and 6 at 3.47 Å) [6 more O at 4.10 Å]. Ti has 6 O (3 at 1.96 and 3 at 1.99 Å) [TiO₆ octahedron, angles 87 to 96°]. P has 4 O at 1.55 Å. O1 has 1 P at 1.55 Å, 1 Ti at 1.99 Å (P–O–Ti 159°) and 1 Rb at 2.90 Å. O2 has 1 P at 1.55 Å, 1 Ti at 1.96 Å (P–O–Ti 145°) and 1 Rb at 3.47 Å. The shortest Rb–Ti distance is 3.62 Å and Rb–P 3.67 Å.", "Formation energy: −2.404 eV per atom, from bcc Rb (space group Im-3m), hcp Ti (space group P6_3/mmc), black P (space group Cmce; measured enthalpies usually start from red P or else from white P, which lies higher) and O₂ molecules.", "Magnetism: no moments survive from a start with parallel spins.", "Band gap (revPBE): 2.60 eV, indirect, from Γ to a point near k = (0, 0, 1). At their nearest, the two edges' k-points lie 0.26 Å⁻¹ apart. The least direct gap is 2.63 eV, at a point near k = (0, 0, 0.75). Here k is in the reciprocal axes of the conventional cell."]}, "run_times": {"this_calculation": ["The learned potential PET-MAD, first guess at the structure, which DFT may not use (36 atoms): 12 s on 4 vCPUs (Intel Xeon).", "revPBE single point, 2 runs (36 atoms): 16 s (25 k-points, spin-polarised) and 29 s (108 k-points) on 4 vCPUs (AMD EPYC).", "revPBE relaxation (36 atoms, 25 k-points, 8 steps): 8 s on 16 vCPUs (AMD EPYC).", "revPBE single point with band energies, 2 runs (36 atoms, 25 k-points): 9 s (bands at 22 k-points) and 18 s (bands at 29 k-points) on 16 vCPUs.", "Together these used 13 vCPU-minutes."]}}